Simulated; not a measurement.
{"reaction": "TaHI4 → TaI3 + HI", "what": "Reductive elimination of H–I from hydridotetraiodotantalum, in the gas", "about": "Each species is calculated as one uncharged molecule in vacuum, in its lowest form found, whatever its form in a real solid, liquid or vapour. Molecules are chosen to fill series, and some have never been made.", "series": ["Reductive elimination of H–X from TaHX4, in the gas"], "method": {"program": "The DFT code, in Gaussian basis sets, with all electrons and scalar relativity (X2C).", "structures": "Shapes, conformers and spins were searched with the learned potential OrbMol-v2. The lowest few of each spin were then relaxed in PBE0-D3(BJ), which also gave the harmonic vibrations. That used x2c-TZVPPall on C and H, and the energies' basis on other atoms.", "energies": "Single points on those structures, each with a search for lower electronic states, in x2c-TZVPPall (quadruple zeta from K on) with added diffuse functions, and with no counterpoise correction. Open shells are unrestricted, and so is a singlet where that lowers it. Each species has the spin that is lowest in ωB97M-V, which is the main method. ωB97M(2) is a double hybrid. Its second-order term can fail badly for a partly filled d shell, above all in the first row.", "CCSD(T)": "On restricted Hartree–Fock orbitals, in x2c-TZVPPall, plus MP2's change on going to x2c-QZVPPall with added diffuse functions. Hf to Hg instead have cc-pwCVTZ-PP and cc-pwCVQZ-PP, with core potentials. The valence is correlated, with any shells just under it, and the rest is frozen. It isn't extrapolated to a complete basis.", "thermal_terms": "An ideal gas at 1 bar, of rigid rotors with PBE0-D3(BJ)'s unscaled harmonic vibrations. The entropy of modes under about 100 cm⁻¹ is damped by Grimme's formula. Only one conformer counts, so entropies and free energies of floppy molecules are rough. All the methods share these terms, and the spin–orbit shift.", "charges_and_bond_orders": "Intrinsic charges and spin populations come from the DFT code's own form of intrinsic atomic orbitals, and bond orders are Wiberg–Mayer indices in similar orbitals.", "spin_orbit_coupling": "Its shift is that of self-consistent two-component PBE0, in a triple-zeta basis with spin–orbit core potentials on heavy atoms. A light degenerate radical has its first-order lowering instead, and a free F, Cl or Br atom has its hydride's shift plus that lowering (an atom's from the DFT code's built-in PBE atom)."}, "check_against_measurements": "This reaction counts as unchecked, as the check had too few cases like it. On 16 measured enthalpies of reductive elimination (of H2, CH4, SiH4 or a halogen, mostly from groups 13 and 14), ωB97M-V is off by a mean of 11 kJ/mol (3.7%), and passes the marks that were set beforehand.", "check_of_the_search": "Of 139 random reactions that were searched again, with 2.5 times the effort and other random starts, 0 of 263 species and 2 of 32 saddles came out over 4 kJ/mol lower. The largest fall in a barrier was 41 kJ/mol (13%). The reaction enthalpies moved by a mean of 0.1 kJ/mol (0.04%). That leaves out 1 whose repeat hadn't ended.", "doubts": ["Some of these results are doubtful; see the notes after them."], "products_less_reactants": {"enthalpy_at_298_K_kJ_per_mol": {"ωB97M-V": 214.5, "PBE0-D3(BJ)": 239.6, "r²SCAN-D4": 243.1, "ωB97M(2)": 246.1, "CCSD(T)": 239.5}, "agreement": "The 5 values agree on its sign. They span 32 kJ/mol, or 15% of ωB97M-V's.", "its_parts_kJ_per_mol": {"ωB97M-V electronic energy": 223.5, "spin–orbit shift": -3.1, "PBE0-D3(BJ) zero-point energy": -8.6, "heating to 298 K": 2.6}, "PBE0-D3(BJ)_entropy_at_298_K_J_per_mol_K": 173, "ωB97M-V_Gibbs_energy_at_1_bar_kJ_per_mol": {"298 K": 163, "500 K": 127, "700 K": 91}, "D3(BJ)_dispersion's_part_of_PBE0's_value_kJ_per_mol": 17.6}, "barrier": {"path": "One step, in the reactant's spin, in which a hydrogen moves from the centre to the ligand, which leaves. No other mechanism was searched, and one may be faster. No saddle in the product's spin was searched, nor the crossing to it, so the real rate may be higher or lower by powers of ten.", "search": "It's the lowest found in 16 tries with the learned potential OrbMol-v2, refined in ωB97M-V. It was followed downhill to both sides in ωB97M-V too. ", "check_against_measurements": "This reaction counts as unchecked, as the check had too few cases like it. A check on 9 measured activation energies (of β-hydride elimination from alkyls of B, Al and Ga, and of the decay of SiH4, Si2H6 and GeH4) missed its marks, as only 5 gave a saddle in PBE0. With ωB97M-V added for such saddles, 9 of the same cases give one, and ωB97M-V is off by a mean of 10 kJ/mol (6.3%), and most on Si2H6, whose saddle lies under its products. Its changes between like molecules are 83% off, and too few are clear for a verdict.", "notes": ["PBE0-D3(BJ) gave no saddle here that could be followed down to both sides, so for this barrier the structures and vibrations of the saddle and the reactants are ωB97M-V's.", "The saddle is a singlet, and leads to products of that spin or to their complex. Reaching the triplet product needs a change of spin, and a saddle in that spin may lie lower."], "from_the_separate_reactants_to_the_saddle_without_tunnelling": {"enthalpy_at_298_K_kJ_per_mol": {"ωB97M-V": 214.5, "PBE0-D3(BJ)": 219.7, "r²SCAN-D4": 211.1, "ωB97M(2)": 236.9, "CCSD(T)": 224.3}, "agreement": "The 5 values agree on its sign. They span 26 kJ/mol, or 12% of ωB97M-V's.", "its_parts_kJ_per_mol": {"ωB97M-V electronic energy": 233.7, "spin–orbit shift": -8.7, "ωB97M-V zero-point energy": -10.4, "heating to 298 K": 0.0}, "ωB97M-V_entropy_at_298_K_J_per_mol_K": 12, "ωB97M-V_Gibbs_energy_at_1_bar_kJ_per_mol": {"298 K": 211, "500 K": 209, "700 K": 208}, "D3(BJ)_dispersion's_part_of_PBE0's_value_kJ_per_mol": 3.8}, "saddle_in_ωB97M-V_with_PBE0's_charges_and_orders": {"imaginary_wavenumber_cm⁻¹": 102, "breaking": [{"bond": "Ta–H", "length_Å": 2.171, "order": 0.28}, {"bond": "Ta–I", "length_Å": 3.722, "order": 0.25}], "forming": [{"bond": "I–H", "length_Å": 1.716, "order": 0.69}], "moving_hydrogen's_intrinsic_charge_e": -0.03, "centre's_intrinsic_charge_e": 0.65, "atoms_Å": "Ta 0.000 0.000 0.000; H 1.161 -1.601 -0.896; I -2.106 0.560 -1.401; I -0.486 -1.515 2.054; I 2.554 -2.595 -0.773; I 1.976 1.641 -0.389"}}, "rates": {"method": "Transition-state theory for this one path, with no tunnelling or recrossing. It's capped where the step or its reverse would outrun the collisions of hard spheres 5 Å across. No saddle in the product's spin was searched, nor the crossing to it, so the real rate may be higher or lower by powers of ten. It's the forward rate alone, in the high-pressure limit, so a small molecule at a reactor's pressure can be far slower, and a surface far faster. The rates aren't checked against measurements, and an error of 10 kJ/mol changes one 8-fold at 300 °C. The methods share their entropies, whose error can be tenfold too, and isn't in the spread.", "200 °C": {"log10_of_the_rate_per_s": {"ωB97M-V": -10.1, "PBE0-D3(BJ)": -10.7, "r²SCAN-D4": -9.8, "ωB97M(2)": -12.6, "CCSD(T)": -11.2}, "spread_across_methods_in_powers_of_ten": 2.9, "in_ωB97M-V": {"set_by": "the saddle", "ΔH_kJ_per_mol": 214, "log10_of_the_prefactor_of_exp(−ΔH/RT)_per_s": 13.5}}, "300 °C": {"log10_of_the_rate_per_s": {"ωB97M-V": -6.0, "PBE0-D3(BJ)": -6.4, "r²SCAN-D4": -5.6, "ωB97M(2)": -8.0, "CCSD(T)": -6.9}, "spread_across_methods_in_powers_of_ten": 2.4, "in_ωB97M-V": {"set_by": "the saddle", "ΔH_kJ_per_mol": 214, "log10_of_the_prefactor_of_exp(−ΔH/RT)_per_s": 13.5}}, "400 °C": {"log10_of_the_rate_per_s": {"ωB97M-V": -3.0, "PBE0-D3(BJ)": -3.4, "r²SCAN-D4": -2.7, "ωB97M(2)": -4.7, "CCSD(T)": -3.8}, "spread_across_methods_in_powers_of_ten": 2.0, "in_ωB97M-V": {"set_by": "the saddle", "ΔH_kJ_per_mol": 214, "log10_of_the_prefactor_of_exp(−ΔH/RT)_per_s": 13.6}}}, "species": [{"species": "TaHI4", "name": "hydridotetraiodotantalum", "formula": "HI4Ta", "spin": "singlet", "starts_relaxed": {"by the learned potential": 16, "by DFT, until clearly higher": 4}, "in_PBE0-D3(BJ)": {"bonds_to_the_centre": [{"ligand": "H", "count": 1, "distances_Å": {"Ta–H": 1.715}, "bond_order": 0.82, "relaxed_force_constant_N_per_m": 229, "ligand's_intrinsic_charge_e": -0.15}, {"ligand": "I", "count": 2, "distances_Å": {"Ta–I": 2.621}, "bond_order": 1.16, "relaxed_force_constant_N_per_m": 175, "ligand's_intrinsic_charge_e": -0.14}, {"ligand": "I", "count": 2, "distances_Å": {"Ta–I": 2.651}, "bond_order": 1.09, "relaxed_force_constant_N_per_m": 166, "ligand's_intrinsic_charge_e": -0.17}], "angles_degrees": {"H–Ta–I": [75, 122], "I–Ta–I": [98, 117, 149]}, "centre's_charge_e": {"intrinsic": 0.77, "Bader": 1.95}, "dipole_moment_D": 0.74, "highest_filled_level_eV": -7.25, "orbital_gap_eV": 3.78, "zero_point_energy_kJ_per_mol": 26.8, "entropy_at_298_K_J_per_mol_K": 443, "strongest_harmonic_infrared_bands_[cm⁻¹,km/mol]": [[205, 45], [214, 70], [536, 14], [871, 30], [1992, 58]], "atoms_Å": "Ta 0.000 0.000 0.000; H 0.162 1.479 -0.853; I 1.676 -0.678 1.898; I -1.933 -1.688 -0.534; I 1.554 -0.549 -2.077; I -1.420 1.766 1.377"}}, {"species": "TaI3", "name": "tantalum triiodide", "formula": "I3Ta", "spin": "triplet", "⟨S²⟩_in_ωB97M-V": 2.009, "spins_tried": ["singlet", "triplet"], "electronic_energies_of_other_low_spins_over_this_one_kJ_per_mol": {"broken-symmetry singlet (a mixture of spins, with ⟨S²⟩ = 0.77 in ωB97M-V)": {"ωB97M-V": 11.9, "PBE0-D3(BJ)": 19.5, "r²SCAN-D4": 11.2, "ωB97M(2)": 13.9}}, "starts_relaxed": {"by the learned potential": 34, "by DFT, until clearly higher": 10}, "in_PBE0-D3(BJ)": {"bonds_to_the_centre": [{"ligand": "I", "count": 1, "distances_Å": {"Ta–I": 2.602}, "bond_order": 1.16, "relaxed_force_constant_N_per_m": 197, "ligand's_intrinsic_charge_e": -0.2}, {"ligand": "I", "count": 2, "distances_Å": {"Ta–I": 2.622}, "bond_order": 1.11, "relaxed_force_constant_N_per_m": 153, "ligand's_intrinsic_charge_e": -0.24}], "angles_degrees": {"I–Ta–I": [111, 124]}, "centre's_charge_e": {"intrinsic": 0.68, "Bader": 1.42}, "centre's_intrinsic_spin_population": 2.06, "dipole_moment_D": 1.05, "highest_filled_level_eV": -5.64, "orbital_gap_eV": 2.37, "zero_point_energy_kJ_per_mol": 4.2, "entropy_at_298_K_J_per_mol_K": 410, "strongest_harmonic_infrared_bands_[cm⁻¹,km/mol]": [[199, 86], [236, 35]], "atoms_Å": "Ta 0.000 0.000 0.000; I 1.239 -1.534 -1.697; I -0.068 2.618 -0.140; I -1.343 -0.875 2.075"}}, {"species": "HI", "name": "hydrogen iodide", "formula": "HI", "smiles": "I", "spin": "singlet"}], "notes_on_the_results": {"doubts": ["ωB97M-V's reaction energy is 25 kJ/mol below CCSD(T)'s 249 (both electronic), so the main value is unsure.", "In ωB97M-V, the saddle is a mixture of spins (⟨S²⟩ is 0.66, against 0.00 for a pure singlet), and its energy isn't corrected for that."]}, "run_times": ["search over shapes, conformers and spins, with the learned potential OrbMol-v2, 3 runs (2 to 6 atoms): 10 to 20 s each on 4 vCPUs (AMD EPYC).", "PBE0-D3(BJ) relaxations and vibrations, in the DFT code, 2 runs (4 to 6 atoms): 948 to 4,248 s each on 8 vCPUs (AMD EPYC).", "single points in four functionals, with PBE0's charges and bond orders, in the DFT code, 5 runs (4 to 6 atoms): 112 to 381 s each on 8 vCPUs (AMD EPYC).", "PBE0-D3(BJ) relaxations and vibrations, in the DFT code (2 atoms): 9 s on 4 vCPUs (AMD EPYC).", "single points in four functionals, with PBE0's charges and bond orders, in the DFT code (2 atoms): 8 s on 4 vCPUs (AMD EPYC).", "PBE0 single points without and with spin–orbit coupling, in the DFT code, 3 runs (6 atoms): 11 to 708 s each on 8 vCPUs (AMD EPYC).", "CCSD(T) in a triple-zeta basis, and MP2 in a quadruple-zeta one, in the DFT code, 4 runs (4 to 6 atoms): 172 to 594 s each on 16 vCPUs (AMD EPYC).", "PBE0 single points without and with spin–orbit coupling, in the DFT code, 2 runs (2 to 4 atoms): 3 to 82 s each on 4 vCPUs (AMD EPYC).", "CCSD(T) in a triple-zeta basis, and MP2 in a quadruple-zeta one, in the DFT code (2 atoms): 3 s on 4 vCPUs (AMD EPYC).", "search for the saddle point, with the learned potential OrbMol-v2 (6 atoms): 48 s on 4 vCPUs (AMD EPYC).", "PBE0-D3(BJ) saddle search and vibrations, in the DFT code (6 atoms): 1,586 s on 8 vCPUs (AMD EPYC).", "ωB97M-V saddle search, relaxations and vibrations, in the DFT code (6 atoms): 3,156 s on 16 vCPUs (AMD EPYC)."]}